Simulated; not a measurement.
{"formula": "Ag3Sc3ZrSe8", "space_group": "R-3m", "property": "band gap", "method": {"name": "HSE06, without phonons or spin–orbit coupling, but for the values that name the coupling", "program": "dft", "known_error": "In our tests on nine compounds of Cu with an early transition metal, HSE06 was usually too wide, by 0.3 eV on average, and in two such oxides of Ag it was within 0.25."}, "notes": ["The change that spin–orbit coupling makes to the gap is from HSE06 made self-consistent with it.", "Coordinates of k are in the reciprocal axes of the conventional cell."], "values": {"band_gap_eV": 1.58, "gap_type": "indirect", "valence_top_at": "zone-boundary point k = (0, 0, 1.5)", "conduction_bottom_at": "Γ", "least_direct_gap_eV": 1.75, "least_direct_gap_at": "zone-boundary point k = (0, 0, 1.5)", "band_gap_with_spin_orbit_eV": 1.44, "least_direct_gap_with_spin_orbit_eV": 1.61}, "structure": {"cell": {"a": 7.803, "c": 19.894}, "sites": [["Ag", "9d", 0.5, 0, 0.5], ["Sc", "9e", 0.5, 0, 0], ["Zr", "3a", 0, 0, 0], ["Se", "6c", 0, 0, 0.2563], ["Se", "18h", 0.1668, 0.8332, 0.5902]], "relaxed_in": "r²SCAN", "starting_structure": "a calculated one from the Alexandria database"}, "ground_state": {"method": "r²SCAN", "program": "dft", "energy_above_hull_meV_per_atom": 38, "band_gap_eV": 1.05, "magnetic_order": "none"}, "run_times": {"this_property": ["HSE06 single point with band energies, 2 runs (15 atoms): 40 s (3×3×3 k-mesh, bands at 6 k-points) and 55 s (50 k-points, bands at 5 k-points) on 16 vCPUs (AMD EPYC).", "r²SCAN+SOC single point with band energies (15 atoms, 16 k-points, with a search for the band edges over many further k-points): 13 s on 16 vCPUs (AMD EPYC).", "HSE06+SOC single point with band energies (15 atoms, 3×3×3 k-mesh, bands at 1 k-point): 88 s on 32 vCPUs (AMD EPYC).", "Together these used 76 vCPU-minutes."]}}